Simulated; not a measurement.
{"formula": "SrCoAgGe", "space_group": "P4/nmm", "property": "relaxed structure and formation energy", "method": {"name": "r²SCAN", "program": "dft", "known_error": "On magnetic metals in our tests, it missed measured formation enthalpies by 0.08 eV per atom and volumes by 2% on average. Its competing phases and elements may have used any of our builds. Put on one zero, their energies agreed within 0.13 meV per atom in nine of ten, but about one magnetic run in fifty ended in another state."}, "notes": ["A learned potential took the relaxation's first steps, and DFT finished it. No distortion of lower symmetry was looked for, except any that an order of spins or orbitals brings, so the crystal may be unstable against one.", "The hull is built from a list of measured and predicted phases of these elements, in the same method. Most of those were relaxed by a learned potential and then loosely by DFT, which in a few left the potential's cell as it was.", "In our tests the cohesive energies of 22 transition metals missed by 0.4 eV per atom on average, and a compound carries its elements' errors in proportion.", "The states at the Fermi level are averaged over about 0.1 eV.", "Our list of phases has no other structure of this formula, so none was compared.", "r²SCAN puts the magnetic metals Cr, Fe and Co too low in energy beside many of their compounds, so one that has been made can seem unstable, most of all where that element is among its competing phases. In our tests, the formation energies of CoSb, Co₂P, Zr₂Co, HfCo₂, FeGe, FeSi and Cr₃Si lay about 0.1 to 0.2 eV per atom above measured ones, but those of Pt's alloys with Cr or Fe (CrPt₃, FePt, FePt₃ and Fe₃Pt) lay about as far below.", "r²SCAN can give a metal moments that are too large, or that the real one lacks, and can choose the wrong order."], "caution": "Some of these results are doubtful; see the notes after them.", "values": {"formation_energy_eV_per_atom": -0.255, "energy_above_hull_meV_per_atom": 124, "cohesive_energy_eV_per_atom": 3.57, "band_gap_eV": 0.0, "states_at_fermi_level_per_eV_per_atom": 0.47, "unenhanced_sommerfeld_coefficient_mJ_per_K2_per_mol_of_atoms": 1.1, "density_g_per_cm3": 6.22, "volume_Å3_per_atom": 21.84, "magnetic_order": "antiferromagnetic", "kind_of_order_is_decided_in_this_method": true, "net_moment_μB_per_formula_unit": 0.0, "dimensions_of_bonding": 3, "is_polar": false, "nearest_neighbours_Å": {"Co–Ge": 2.34, "Ag–Ag": 2.82, "Sr–Ge": 3.21}, "neighbours": {"Sr": "4 Ge at 3.21 Å, 4 Ag at 3.38 Å and 4 Co at 3.41 Å", "Co": "4 Ge at 2.34 Å, 4 Co at 2.82 Å and 4 Sr at 3.41 Å", "Ag": "4 Ag at 2.82 Å and 4 Sr at 3.38 Å", "Ge": "4 Co at 2.34 Å and 4 Sr at 3.21 Å"}, "shortest_distances_of_other_pairs_Å": {"Ge–Ge": 3.74, "Sr–Sr": 3.99}, "lowest_mixture_of_other_formulas": [{"formula": "Sr3AgGe3", "space_group": "C2/m", "share_of_atoms": 0.35, "formation_energy_eV_per_atom": -0.635, "structure_is_from": "our own calculations"}, {"formula": "Co", "share_of_atoms": 0.25}, {"formula": "SrAg5", "space_group": "P6/mmm", "share_of_atoms": 0.2, "formation_energy_eV_per_atom": -0.181, "structure_is_from": "the Materials Project"}, {"formula": "Sr2AgGe3", "space_group": "Fmmm", "share_of_atoms": 0.2, "formation_energy_eV_per_atom": -0.6, "structure_is_from": "OQMD"}], "energy_above_that_mixture_meV_per_atom": 124}, "structure": {"origin_choice": 2, "cell": {"a": 3.987, "c": 10.994}, "sites": [["Sr", "2c", 0.25, 0.25, 0.2513], ["Co", "2a", 0.75, 0.25, 0], ["Ag", "2b", 0.75, 0.25, 0.5], ["Ge", "2c", 0.25, 0.25, 0.8881]], "relaxed_in": "r²SCAN", "before_relaxation": {"source": "a calculated one from the Alexandria database", "space_group": "P4/nmm", "origin_choice": 2, "cell": {"a": 3.979, "c": 11.096}, "sites": [["Sr", "2c", 0.25, 0.25, 0.2495], ["Co", "2a", 0.75, 0.25, 0], ["Ag", "2b", 0.75, 0.25, 0.5], ["Ge", "2c", 0.25, 0.25, 0.8889]]}}, "notes_on_the_results": {"notes": ["The formation energy is relative to fcc Sr (ferromagnetic in r²SCAN, unlike the real metal; the moments lower that metal by about 8 meV per Sr atom), ferromagnetic fcc Co (lower in r²SCAN than its usual form), fcc Ag and diamond Ge.", "In its magnetic order, a distortion strains the crystal by up to 0.3%, which is averaged out in the structure that is given."]}, "run_times": {"relaxation_and_ground_state": ["The learned potential PET-OMat, first guess at the structure, which DFT may not use (8 atoms): 9 s on 4 vCPUs (AMD EPYC).", "r²SCAN single point, 11 runs: from 11 s (8 atoms, 50 k-points, spin-polarised) to 50 s (16 atoms, 128 k-points, spin-polarised, light settings) on 4 vCPUs (Intel Xeon), summing to 5.2 min.", "r²SCAN single point, 9 runs (spin-polarised): from 13 s (16 atoms, 128 k-points, light settings) to 78 s (16 atoms, 400 k-points) on 16 vCPUs, summing to 5.2 min.", "r²SCAN relaxation, 2 runs (8 atoms, 256 k-points): 34 s (5 steps) and 40 s (6 steps) on 4 vCPUs (Intel Xeon).", "r²SCAN relaxation, 4 runs (16 atoms, spin-polarised): from 27 s (128 k-points, 6 steps) to 41 s (147 k-points, 6 steps) on 16 vCPUs, summing to 2.2 min.", "r²SCAN single point with band energies (16 atoms, 400 k-points, bands at 110 k-points, spin-polarised): 59 s on 16 vCPUs (AMD EPYC).", "Together these used 2.7 vCPU-hours."]}}